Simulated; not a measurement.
{"formula": "MnSn2(BO3)2", "space_group": "C2/m", "property": "band gap", "method": {"name": "HSE06, without phonons or spin–orbit coupling, but for the values that name the coupling", "program": "dft", "known_error": "In our tests on eight chalcogenides of divalent manganese, HSE06 missed the measured gap by 0.3 eV on average, and was about 1 eV too narrow in the one oxide."}, "notes": ["Whether the gap is direct is judged in the zone of the magnetic cell, which is twice as large as the crystal's primitive cell and folds its bands.", "Excitations within a partly filled d shell can absorb light far below this gap.", "That is with the moments along c, and is only an estimate, since a magnet's band edges may be other states in the two methods.", "The remaining notes are on the crystal's structure and ground state.", "r²SCAN+U+rVV10 can choose the wrong magnetic order, or give one to a crystal that really has none."], "caution": "The crystal's structure or ground state is in some doubt; see the notes after the results.", "structure": {"cell": {"a": 8.235, "b": 5.677, "c": 6.223, "beta": 96.29}, "sites": [["Mn", "2a", 0, 0, 0], ["Sn", "4i", 0.2966, 0, 0.6755], ["B", "4i", 0.4001, 0, 0.156], ["O", "4i", 0.2617, 0, 0.0133], ["O", "8j", -0.0186, 0.2952, 0.2271]], "relaxed_in": "r²SCAN+U+rVV10 (U = 1.7 eV on Mn)", "starting_structure": "a calculated one from the Alexandria database"}, "values": {"band_gap_eV": 2.67, "gap_type": "direct", "least_direct_gap_eV": 2.67, "band_gap_with_spin_orbit_eV": 2.66, "sizes_of_the_largest_moments_within_atomic_spheres_μB": {"Mn": 4.26}}, "ground_state": {"method": "r²SCAN+U+rVV10", "program": "dft", "energy_above_hull_meV_per_atom": 156, "band_gap_eV": 1.98, "band_gap_with_spin_orbit_eV": 1.97, "magnetic_order": "antiferromagnetic"}, "notes_on_the_results": {"notes": ["The gap with spin–orbit coupling is HSE06's, less the 0.01 eV that the coupling takes from the gap in r²SCAN+U+rVV10 on this structure.", "The remaining notes are on the crystal's structure and ground state.", "The crystal's relaxation moved far from the starting structure."]}, "run_times": {"this_property": ["HSE06 single point with band energies (22 atoms, 24 k-points, bands at 6 k-points, spin-polarised): 60 s on 16 vCPUs (AMD EPYC)."]}}